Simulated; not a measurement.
{"molecule": "SnCl3Br", "what": "The cross section and rate for the ionisation of bromotrichlorotin by electrons, with its polarisability, in the gas", "formula": "BrCl3Sn", "about": "Each species is calculated as one molecule in vacuum, in its lowest form found. Molecules are chosen to fill series, and some have never been made.", "series": ["The ions of MCl3Br, in the gas", "The ions of SnBrX3, in the gas", "The ions of SnCl3X, in the gas", "The ions of SnClₙBr, in the gas", "The ions of SnCl₄₋ₙBrₙ, in the gas"], "method": {"structure": "The lowest form found of the neutral, a singlet, from starts that the learned potential OrbMol-v2 proposed. It was relaxed in ωB97X-D3(BJ), in PySCF.", "cross_section": "The binary-encounter-Bethe (BEB) model of Kim and Rudd (Phys. Rev. A 50, 3954), a formula with no fitted constant, on the binding and kinetic energies of Hartree–Fock orbitals from PySCF 2.15.1. Those are in def2-TZVP. The level with the largest share (94%) of the orbital that ωB97X-D3(BJ)'s ion lacks is moved to ωB97M-V's vertical ionisation energy, as is any that lies above that, and the others keep Hartree–Fock's energies, which are often too deep. The rates depend strongly on those levels, so they're rougher than the peak. It's the total over all the ions that a collision gives, but leaves out excitation followed by autoionisation. Orbitals of like energies are listed together. Atoms beyond Ne have that basis uncontracted, and SBKJC core potentials, after Huo and Kim (Chem. Phys. Lett. 319, 576). Ionisation from those cores is left out.", "on_G₀W₀'s_levels": "The same sum, on ωB97X-D3(BJ)'s orbitals in that basis, with their binding energies from PySCF's G₀W₀ (density-fitted, by analytic continuation), and with no level moved. Each estimates a band of the photoelectron spectrum, without spin–orbit coupling, though beyond about 20 eV a real band often breaks up into satellites. Levels that DFT puts deeper than 40 eV only keep DFT's energies, and are marked so. A level's make-up is Löwdin's, in the free atoms' orbitals.", "dipole_and_polarisability": "ωB97M-V without its VV10 term, in PySCF, with all electrons in x2c-TZVPPall and diffuse functions. The polarisability is the electronic part alone, from the dipole in small static fields."}, "checks_against_measurements": ["On 13 measured peak cross sections of main-group molecules (etchants, CO2 and halides of Si, Ga, Ge and Sn), BEB on Hartree–Fock's levels is off by a mean of 1.54 Å² (20.6%), and it misses the limits that were set beforehand (20% in values, 50% in their differences, and 85% of those with the right sign). Its mean signed error is -9.8%, and its largest is 3.71 Å². Its differences between related molecules are 38% off, and 10 of the 11 that are clearly not zero have the right sign. On those 13, BEB on G₀W₀'s levels is off by 22.7%, and misses the limits too. On 7 more (alcohols, oxides of nitrogen and C2H2), which are too few to judge, the two are off by 12.5% and 20.6%, or 16.1% and 19.5% with a rough value for SiMe4.", "The rates, and the cross sections away from the peak, aren't checked.", "On 240 measured photoelectron bands up to 20 eV, of 50 small closed-shell molecules with no metal (matched in order), G₀W₀ is off by a mean of 0.24 eV (1.6%) and at most 1.0 eV, which passes the limit of 3% that was set beforehand. On 58 measured first bands of closed shells, many with heavy atoms, G₀W₀ is off by a mean of 0.15 eV (1.3%) and at most 0.5 eV, which passes the limit of 3% that was set beforehand. Radicals' aren't checked.", "On 16 measured polarisabilities (of hydrides, halides, three metallocenes and OsO4), ωB97M-V is off by a mean of 0.31 Å³ (3.6%), which passes the limit of 6% that was set beforehand, as do its trends. It had no case like this one, so this counts as unchecked."], "vertical_ionisation_energy_eV": {"ωB97M-V": 11.38, "PBE0-D3(BJ)": 11.14, "r²SCAN-D4": 10.84, "B2GP-PLYP-D3(BJ)": 11.4, "CCSD(T)": 11.47}, "Hartree–Fock_orbitals_[binding_eV,kinetic_eV,electrons]": [[12.3, 18.8, 4, "moved to the ionisation energy"], [13.1, 23.3, 8], [13.6, 22.1, 4], [14.8, 18.1, 2], [15.1, 20.1, 4], [18.7, 15.7, 2], [28.8, 13.2, 2], [29.9, 14.6, 4], [30.7, 12.7, 2]], "BEB_cross_section_Å²": {"12 eV": 0.154, "15 eV": 1.74, "20 eV": 5.87, "30 eV": 11.1, "50 eV": 15.1, "70 eV": 15.7, "100 eV": 14.9, "200 eV": 11.4, "500 eV": 6.46, "1000 eV": 3.86}, "its_peak": {"eV": 68, "Å²": 15.7}, "BEB_rate_coefficient_for_Maxwellian_electrons_m³_per_s": {"kT = 2 eV": {"value": 2.4e-16, "with_the_methods'_highest_and_lowest_ionisation_energies": [2.3e-16, 2.9e-16]}, "kT = 3 eV": {"value": 2.5e-15, "with_the_methods'_highest_and_lowest_ionisation_energies": [2.5e-15, 2.8e-15]}, "kT = 5 eV": {"value": 1.9e-14, "with_the_methods'_highest_and_lowest_ionisation_energies": [1.9e-14, 2.1e-14]}, "kT = 10 eV": {"value": 1.1e-13, "with_the_methods'_highest_and_lowest_ionisation_energies": [1.1e-13, 1.1e-13]}}, "on_G₀W₀'s_levels": {"G₀W₀_levels_[binding_eV,kinetic_eV,electrons,make-up]": [[11.7, 19.4, 4, "84% Br 4p"], [12.4, 23.4, 8, "89% Cl 3p"], [12.8, 22.2, 4, "96% Cl 3p"], [14.0, 17.8, 2, "42% Cl 3p, 36% Br 4p"], [14.3, 20.1, 4, "77% Cl 3p"], [17.5, 15.6, 2, "42% Cl 3p, 30% Sn 5s"], [24.9, 13.6, 2, "79% Br 4s"], [25.4, 14.7, 4, "88% Cl 3s"], [26.2, 12.4, 2, "72% Cl 3s"]], "BEB_cross_section_Å²": {"12 eV": 0.0722, "15 eV": 2.33, "20 eV": 6.84, "30 eV": 12.6, "50 eV": 16.7, "70 eV": 17.2, "100 eV": 16.3, "200 eV": 12.3, "500 eV": 6.94, "1000 eV": 4.13}, "its_peak": {"eV": 66, "Å²": 17.2}, "BEB_rate_coefficient_for_Maxwellian_electrons_m³_per_s": {"kT = 2 eV": 2.9e-16, "kT = 3 eV": 3e-15, "kT = 5 eV": 2.3e-14, "kT = 10 eV": 1.2e-13}, "agreement": "Its first level, at 11.68 eV, is 2% above ωB97M-V's vertical ionisation energy without its spin–orbit shift. Its peak is 10% above that on Hartree–Fock's levels, and its rate at kT = 3 eV is 20% above theirs."}, "in_ωB97M-V": {"dipole_moment_D": 0.54, "mean_polarisability_Å³": 15.0}, "atoms_in_ωB97X-D3(BJ)_Å": "Sn 0.000 0.000 0.000; Cl -1.503 -0.960 -1.419; Cl 2.031 0.084 -1.030; Cl -0.678 2.126 0.460; Br 0.154 -1.281 2.039", "run_times": ["ωB97X-D3(BJ) relaxations of a neutral species, with its vibrations, and its single points in four functionals and with spin–orbit coupling, and its ions at that structure, its Hartree–Fock orbitals and its dipole in small fields, in PySCF (5 atoms): 613 s on 8 vCPUs (Intel Xeon).", "ωB97X-D3(BJ) single points of a neutral and its cation, with the neutral's Hartree–Fock orbitals and G0W0 levels, in PySCF (5 atoms): 102 s on 4 vCPUs (Intel Xeon)."]}